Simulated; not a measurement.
{"formula": "Be2PN3", "space_group": "Cmc2_1", "property": "infrared spectrum", "method": {"name": "r²SCAN, from the harmonic vibrations at Γ and the Born charges", "program": "dft", "known_error": "In our tests of r²SCAN on 200 measured infrared and Raman lines of 41 crystals, half of the frequencies were within 1.6% and nine in ten within 7%, soft ones worst, but no intensity was compared with a measurement."}, "notes": ["By symmetry, the optical modes are 8A2, seen in Raman spectra alone; and 9A1 + 7B1 + 9B2, seen in both Raman and infrared spectra.", "The lines are at their harmonic, transverse frequencies. Stability away from Γ wasn't calculated. Only some are described one by one, mostly the strongest. Intensities are areas, averaged over directions and for a mole of the formula as it's written. A relative one has the largest as 100, and is null where symmetry forbids the line. Brackets give the direction of the field that is absorbed. Only the main shares of the kinetic energy are given. A line with no motion named may still stretch bonds.", "The remaining notes are on the crystal's structure and ground state.", "The gap in r²SCAN is typically 20 to 30% too narrow, by our tests."], "structure": {"cell": {"a": 8.428, "b": 4.873, "c": 4.564}, "sites": [["Be", "8b", 0.1714, 0.1613, 0], ["P", "4a", 0, 0.3236, 0.484], ["N", "4a", 0, 0.3509, 0.8554], ["N", "8b", 0.16, 0.1733, 0.3794]], "relaxed_in": "r²SCAN", "starting_structure": "a calculated one, made by putting other elements into a structure from the Materials Project or the Crystallography Open Database and relaxing it with the learned potential PET-OMat"}, "values": {"infrared_active_lines": 25, "strongest_line_cm-1": 726, "its_intensity_km_per_mol": 1626, "total_intensity_km_per_mol": 6970, "highest_polar_longitudinal_frequency_cm-1": 1199, "lines": [{"frequency_cm-1": 332, "symmetry": "A2", "relative_intensity": null, "raman_active": true, "kinetic_energy": "N 44%, P 40%, Be 16%"}, {"frequency_cm-1": 606, "symmetry": "A1 (∥ c)", "relative_intensity": 21, "raman_active": true, "kinetic_energy": "Be 78%"}, {"frequency_cm-1": 610, "symmetry": "B2 (∥ b)", "relative_intensity": 18, "raman_active": true, "kinetic_energy": "Be 79%, N 16%"}, {"frequency_cm-1": 684, "symmetry": "B1 (∥ a)", "relative_intensity": 29, "raman_active": true, "kinetic_energy": "N 61%, P 21%, Be 18%"}, {"frequency_cm-1": 726, "symmetry": "A1 (∥ c)", "relative_intensity": 100, "raman_active": true, "kinetic_energy": "N 47%, Be 46%"}, {"frequency_cm-1": 766, "symmetry": "B1 (∥ a)", "relative_intensity": 25, "raman_active": true, "kinetic_energy": "Be 71%, N 20%"}, {"frequency_cm-1": 771, "symmetry": "B2 (∥ b)", "relative_intensity": 74, "raman_active": true, "kinetic_energy": "Be 51%, N 43%"}, {"frequency_cm-1": 899, "symmetry": "A1 (∥ c)", "relative_intensity": 19, "raman_active": true, "kinetic_energy": "N 91%", "motion": "stretches P–N"}, {"frequency_cm-1": 918, "symmetry": "B2 (∥ b)", "relative_intensity": 28, "raman_active": true, "kinetic_energy": "N 84%, P 16%", "motion": "stretches P–N"}, {"frequency_cm-1": 1025, "symmetry": "B1 (∥ a)", "relative_intensity": 64, "raman_active": true, "kinetic_energy": "N 70%, P 30%", "motion": "stretches P–N"}], "all_absorbing_lines_cm-1": [343, 485, 503, 505, 544, 544, 606, 610, 620, 656, 677, 684, 686, 710, 726, 745, 766, 771, 801, 829, 899, 918, 975, 1017, 1025], "their_relative_intensities": [0, 0, 0, 3, 0, 2, 21, 18, 12, 1, 2, 29, 1, 5, 100, 1, 25, 74, 1, 1, 19, 28, 14, 8, 64]}, "ground_state": {"method": "r²SCAN", "program": "dft", "energy_above_hull_meV_per_atom": 0, "magnetic_order": "none"}, "notes_on_the_results": {"notes": ["The Born charges, as means over directions and each element's atoms, are 1.79 for Be, 3.58 for P and −2.39 for N."]}, "run_times": {"this_property": ["r²SCAN DFPT Γ-point phonons, permittivity and Born charges with their ground state (12 atoms, 90 k-points, 6×6×6 k-mesh for the field's response in a reduced basis): 70 s on 16 vCPUs (AMD EPYC)."]}}